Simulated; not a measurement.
{"series": "XPS lines: the passivants of one O vacancy (at O128, a vacancy of O) in a stack of amorphous Al₂O₃ on amorphous SiO₂, by the passivant", "what_changes": "the passivant. The atom with the hole differs too, as each member says", "about": "These values are gathered from the members' own records, and the series may have further members that aren't given here. A pair of members is compared in the methods that have both. The methods disagree on it if two put it in opposite orders, each by more than any stated margin, and it's otherwise too close to tell if one is within that margin. Signs are counted likewise. A percentage is null where the mean size is within the margin. Agreement between methods doesn't show that they're right.", "quantities": [{"quantity": "the change that the defect makes in an atom's O 1s binding energy, in eV, with the defect in charge 0", "methods_and_checks": ["XPS binding energies by ΔSCF in VASP 6.6.1, with plane waves to 420 eV and PAW potentials, in the screened hybrid HSE06, the meta-GGA r²SCAN and the GGA PBEsol, each self-consistent. A binding energy is the total energy with one core electron taken from one atom, less the ground state's, with the atoms held. The valence electrons relax about the hole. The hole is spherical and has no spin, and the other core electrons are frozen, so there are no multiplets, spin–orbit splittings, satellites or widths. The structures were relaxed beforehand in our DFT code's HSE06. The runs have the one k-point (¼, ¼, ¼). The electron leaves the cell, and the hole's periodic images are removed by this study's own solution of Komsa and Pasquarello's model, with the layers' calculated optical permittivities. That leaves a lone hole at its nearest interface, with the thick layer on each side going on for ever, and with any layer of under 8.5 Å between them as it is. No layer has free carriers. The defect has the lowest form that a search found near its site, from starts that were built by rule or proposed by learned potentials. It's named as it was built, and its bonds show what it became. Only a few of the added and near atoms have a hole. Most near ones were picked for a bond to an added atom or for the largest change of their potential in our DFT code, so they aren't typical. Each charge has the spin that a search for lower electronic states found in our DFT code, and keeps it with the hole. Of the charges that stayed at the defect, those given are up to three that HSE06 has lowest as the Fermi level crosses the gap of amorphous Al₂O₃, with the one at its top, and the neutral one of a bare O vacancy. None under −4 was tried, and those over +4 only for some impurities and added protons. The defect's own images are removed by that model too, with static permittivities, and its cell is lined up with the clean stack at the far atoms. Each binding energy is calculated as a difference from the same line in a gas, and put on an absolute scale by the measured O 1s at 539.9 eV in H₂O (as given in Huang, J. Chem. Theory Comput., 20, 7990, 2024). A shift uses no measured value. The valence edge of amorphous Al₂O₃ is its bulk's, at the layer's middle in the clean stack, in each functional's own bands, and a crystal's includes spin–orbit coupling. Its distance from this cell's last filled level is our DFT code's, with r²SCAN's for PBEsol. A measurement from the Fermi level is higher by that level's height over the edge. Against measurements, this study's HSE06 values (r²SCAN's at metals) were off on average by 0.32 eV (28.4%) in 55 shifts of atoms at interfaces or defects (with the right sign in 50 of the 51 of 0.3 eV or more), 0.33 eV (12.1%) in 16 shifts between layers (with the right sign in 16 of the 16 of 0.3 eV or more) and 0.42 eV (42% of a typical shift of 1 eV) in 38 lines counted from another element's or from a metal's Fermi level. Our marks are 25% with nine right signs in ten for each of the first two groups, and 0.5 eV for the third. By those, the first misses. Without GeO₂'s values, whose miss led us to change Ge's PAW file, the first group was 0.29 eV (26.6%) off, and the first misses. 49 more measured values have no calculated one. A measured peak's assignment to a bonding is itself often inferred, and some were measured on another shell, as Ga's and Ge's 3d. Of the shifts in the first two groups, O's 12 were 0.50 eV (32.1%) off. As a test of the frozen core, HSE06's shifts between gas molecules were set against all-electron ΔSCF in PySCF: O 1s was, on average over 15 shifts, 0.02 eV (1%) off. Each value is one atom's, in one small model, and atoms of one bonding differ by a few tenths of an eV in a glass. The core is frozen but for the hole."], "members": [{"member": "a vacancy of O, with 2 F (built at O128), 0.2 Å into the amorphous Al₂O₃ from interface 1: O213, 3.6 Å from the defect's centre, with bonds to three Al", "HSE06": -0.4, "r²SCAN": -0.4, "PBEsol": -0.38}, {"member": "a vacancy of O, with 2 H (built at O128), 0.8 Å into the amorphous Al₂O₃ from interface 1: O224, 3.3 Å from the defect's centre, with bonds to two Al and one Si", "HSE06": -0.27, "r²SCAN": -0.28, "PBEsol": -0.25}, {"member": "a vacancy of O, with 2 H (built at O128), 0.8 Å into the amorphous Al₂O₃ from interface 1: O70, 2.7 Å from the defect's centre, with bonds to three Al", "HSE06": 0.19, "r²SCAN": 0.2, "PBEsol": 0.18}], "agreement": {"margin": 0.1, "all methods": {"on_each_member's_sign": {"agree": 3, "disagree": 0}, "on_each_pair's_order": {"agree": 3, "disagree": 0}}, "r²SCAN against HSE06": {"on_each_member's_sign": {"agree": 3, "disagree": 0}, "on_each_pair's_order": {"agree": 3, "disagree": 0}, "mean_difference": 0.0, "mean_absolute_difference_as_percent_of_the_mean_size": 2.3, "mean_absolute_difference_in_changes_between_members_as_percent_of_their_mean_size": 3.4}, "PBEsol against HSE06": {"on_each_member's_sign": {"agree": 3, "disagree": 0}, "on_each_pair's_order": {"agree": 3, "disagree": 0}, "mean_difference": 0.01, "mean_absolute_difference_as_percent_of_the_mean_size": 5.8, "mean_absolute_difference_in_changes_between_members_as_percent_of_their_mean_size": 5.1}}}, {"quantity": "the change that the defect makes in an atom's Si 2p binding energy, in eV, with the defect in charge 0", "methods_and_checks": ["XPS binding energies by ΔSCF in VASP 6.6.1, with plane waves to 420 eV and PAW potentials, in the screened hybrid HSE06, the meta-GGA r²SCAN and the GGA PBEsol, each self-consistent. A binding energy is the total energy with one core electron taken from one atom, less the ground state's, with the atoms held. The valence electrons relax about the hole. The hole is spherical and has no spin, and the other core electrons are frozen, so there are no multiplets, spin–orbit splittings, satellites or widths. The structures were relaxed beforehand in our DFT code's HSE06. The runs have the one k-point (¼, ¼, ¼). The electron leaves the cell, and the hole's periodic images are removed by this study's own solution of Komsa and Pasquarello's model, with the layers' calculated optical permittivities. That leaves a lone hole at its nearest interface, with the thick layer on each side going on for ever, and with any layer of under 8.5 Å between them as it is. No layer has free carriers. The defect has the lowest form that a search found near its site, from starts that were built by rule or proposed by learned potentials. It's named as it was built, and its bonds show what it became. Only a few of the added and near atoms have a hole. Most near ones were picked for a bond to an added atom or for the largest change of their potential in our DFT code, so they aren't typical. Each charge has the spin that a search for lower electronic states found in our DFT code, and keeps it with the hole. Of the charges that stayed at the defect, those given are up to three that HSE06 has lowest as the Fermi level crosses the gap of amorphous Al₂O₃, with the one at its top, and the neutral one of a bare O vacancy. None under −4 was tried, and those over +4 only for some impurities and added protons. The defect's own images are removed by that model too, with static permittivities, and its cell is lined up with the clean stack at the far atoms. Each binding energy is calculated as a difference from the same line in a gas, and put on an absolute scale by the measured Si 2p at 107.3 eV in SiH₄ (as given in Ozaki, arXiv:1607.05544, 2016). A shift uses no measured value. The valence edge of amorphous Al₂O₃ is its bulk's, at the layer's middle in the clean stack, in each functional's own bands, and a crystal's includes spin–orbit coupling. Its distance from this cell's last filled level is our DFT code's, with r²SCAN's for PBEsol. A measurement from the Fermi level is higher by that level's height over the edge. Against measurements, this study's HSE06 values (r²SCAN's at metals) were off on average by 0.32 eV (28.4%) in 55 shifts of atoms at interfaces or defects (with the right sign in 50 of the 51 of 0.3 eV or more), 0.33 eV (12.1%) in 16 shifts between layers (with the right sign in 16 of the 16 of 0.3 eV or more) and 0.42 eV (42% of a typical shift of 1 eV) in 38 lines counted from another element's or from a metal's Fermi level. Our marks are 25% with nine right signs in ten for each of the first two groups, and 0.5 eV for the third. By those, the first misses. Without GeO₂'s values, whose miss led us to change Ge's PAW file, the first group was 0.29 eV (26.6%) off, and the first misses. 49 more measured values have no calculated one. A measured peak's assignment to a bonding is itself often inferred, and some were measured on another shell, as Ga's and Ge's 3d. Of the shifts in the first two groups, Si's 36 were 0.20 eV (10.8%) off. As a test of the frozen core, HSE06's shifts between gas molecules were set against all-electron ΔSCF in PySCF: Si 2p was, on average over 5 shifts, 0.26 eV (12%) too large. Each value is one atom's, in one small model, and atoms of one bonding differ by a few tenths of an eV in a glass. The core is frozen but for the hole."], "members": [{"member": "a vacancy of O, with 2 F (built at O128), 0.2 Å into the amorphous Al₂O₃ from interface 1: Si132, bonded to the added F, with bonds to three O and one F", "HSE06": 1.36, "r²SCAN": 1.32, "PBEsol": 1.24}, {"member": "a vacancy of O, with 2 H (built at O128), 0.8 Å into the amorphous Al₂O₃ from interface 1: Si132, bonded to the added H, with bonds to three O and one H", "HSE06": 0.18, "r²SCAN": 0.16, "PBEsol": 0.16}], "agreement": {"margin": 0.1, "all methods": {"on_each_member's_sign": {"agree": 2, "disagree": 0}, "on_each_pair's_order": {"agree": 1, "disagree": 0}}, "r²SCAN against HSE06": {"on_each_member's_sign": {"agree": 2, "disagree": 0}, "on_each_pair's_order": {"agree": 1, "disagree": 0}, "mean_difference": -0.03, "mean_absolute_difference_as_percent_of_the_mean_size": 3.9, "mean_absolute_difference_in_changes_between_members_as_percent_of_their_mean_size": 1.7}, "PBEsol against HSE06": {"on_each_member's_sign": {"agree": 2, "disagree": 0}, "on_each_pair's_order": {"agree": 1, "disagree": 0}, "mean_difference": -0.07, "mean_absolute_difference_as_percent_of_the_mean_size": 9.1, "mean_absolute_difference_in_changes_between_members_as_percent_of_their_mean_size": 8.5}}}, {"quantity": "the change that the defect makes in an atom's Al 2p binding energy, in eV, with the defect in charge +1", "methods_and_checks": ["XPS binding energies by ΔSCF in VASP 6.6.1, with plane waves to 420 eV and PAW potentials, in the screened hybrid HSE06, the meta-GGA r²SCAN and the GGA PBEsol, each self-consistent. A binding energy is the total energy with one core electron taken from one atom, less the ground state's, with the atoms held. The valence electrons relax about the hole. The hole is spherical and has no spin, and the other core electrons are frozen, so there are no multiplets, spin–orbit splittings, satellites or widths. The structures were relaxed beforehand in our DFT code's HSE06. The runs have the one k-point (¼, ¼, ¼). The electron leaves the cell, and the hole's periodic images are removed by this study's own solution of Komsa and Pasquarello's model, with the layers' calculated optical permittivities. That leaves a lone hole at its nearest interface, with the thick layer on each side going on for ever, and with any layer of under 8.5 Å between them as it is. No layer has free carriers. The defect has the lowest form that a search found near its site, from starts that were built by rule or proposed by learned potentials. It's named as it was built, and its bonds show what it became. Only a few of the added and near atoms have a hole. Most near ones were picked for a bond to an added atom or for the largest change of their potential in our DFT code, so they aren't typical. Each charge has the spin that a search for lower electronic states found in our DFT code, and keeps it with the hole. Of the charges that stayed at the defect, those given are up to three that HSE06 has lowest as the Fermi level crosses the gap of amorphous Al₂O₃, with the one at its top, and the neutral one of a bare O vacancy. None under −4 was tried, and those over +4 only for some impurities and added protons. The defect's own images are removed by that model too, with static permittivities, and its cell is lined up with the clean stack at the far atoms. Each binding energy is calculated as a difference from the same line in a gas, and put on an absolute scale by the measured Al 2p at 79.33 eV in Al(C₅H₇O₂)₃ (as given in Schaaf, Lawrence Berkeley Laboratory preprint LBL-4176, 1975, on an old scale that is probably about 0.2 eV low). A shift uses no measured value. The valence edge of amorphous Al₂O₃ is its bulk's, at the layer's middle in the clean stack, in each functional's own bands, and a crystal's includes spin–orbit coupling. Its distance from this cell's last filled level is our DFT code's, with r²SCAN's for PBEsol. A measurement from the Fermi level is higher by that level's height over the edge. Against measurements, this study's HSE06 values (r²SCAN's at metals) were off on average by 0.32 eV (28.4%) in 55 shifts of atoms at interfaces or defects (with the right sign in 50 of the 51 of 0.3 eV or more), 0.33 eV (12.1%) in 16 shifts between layers (with the right sign in 16 of the 16 of 0.3 eV or more) and 0.42 eV (42% of a typical shift of 1 eV) in 38 lines counted from another element's or from a metal's Fermi level. Our marks are 25% with nine right signs in ten for each of the first two groups, and 0.5 eV for the third. By those, the first misses. Without GeO₂'s values, whose miss led us to change Ge's PAW file, the first group was 0.29 eV (26.6%) off, and the first misses. 49 more measured values have no calculated one. A measured peak's assignment to a bonding is itself often inferred, and some were measured on another shell, as Ga's and Ge's 3d. As a test of the frozen core, HSE06's shifts between gas molecules were set against all-electron ΔSCF in PySCF: Al 2p was, on average over 2 shifts, 0.15 eV (12%) off. Each value is one atom's, in one small model, and atoms of one bonding differ by a few tenths of an eV in a glass. The core is frozen but for the hole."], "members": [{"member": "a vacancy of O, with F (built at O128), 0.3 Å into the amorphous Al₂O₃ from interface 1: Al38, bonded to the added F, with bonds to four O and one F", "note": "With the defect in charge +1, 13 bonds beyond the defect's own atoms have formed or broken, so the changes include a rearrangement of the stack; the far atoms' levels scatter by up to 0.21 eV about the model of its charge (21% of a shift of 1 eV), so the correction and line-up that all its values share are less sure.", "HSE06": 1.69, "r²SCAN": 1.68, "PBEsol": 1.57}, {"member": "a vacancy of O, with H (built at O128), 0.3 Å into the amorphous Al₂O₃ from interface 1: Al38, 2.8 Å from the defect's centre, with bonds to four O", "note": "With the defect in charge +1, 5 bonds beyond the defect's own atoms have formed or broken, so the changes include a rearrangement of the stack.", "HSE06": 1.44, "r²SCAN": 1.42, "PBEsol": 1.36}], "agreement": {"margin": 0.1, "all methods": {"on_each_member's_sign": {"agree": 2, "disagree": 0}, "on_each_pair's_order": {"agree": 1, "disagree": 0}}, "r²SCAN against HSE06": {"on_each_member's_sign": {"agree": 2, "disagree": 0}, "on_each_pair's_order": {"agree": 1, "disagree": 0}, "mean_difference": -0.015, "mean_absolute_difference_as_percent_of_the_mean_size": 1.0, "mean_absolute_difference_in_changes_between_members_as_percent_of_their_mean_size": 4.0}, "PBEsol against HSE06": {"on_each_member's_sign": {"agree": 2, "disagree": 0}, "on_each_pair's_order": {"agree": 1, "disagree": 0}, "mean_difference": -0.1, "mean_absolute_difference_as_percent_of_the_mean_size": 6.4, "mean_absolute_difference_in_changes_between_members_as_percent_of_their_mean_size": 16.0}}}, {"quantity": "the change that the defect makes in an atom's O 1s binding energy, in eV, with the defect in charge +1", "methods_and_checks": ["XPS binding energies by ΔSCF in VASP 6.6.1, with plane waves to 420 eV and PAW potentials, in the screened hybrid HSE06, the meta-GGA r²SCAN and the GGA PBEsol, each self-consistent. A binding energy is the total energy with one core electron taken from one atom, less the ground state's, with the atoms held. The valence electrons relax about the hole. The hole is spherical and has no spin, and the other core electrons are frozen, so there are no multiplets, spin–orbit splittings, satellites or widths. The structures were relaxed beforehand in our DFT code's HSE06. The runs have the one k-point (¼, ¼, ¼). The electron leaves the cell, and the hole's periodic images are removed by this study's own solution of Komsa and Pasquarello's model, with the layers' calculated optical permittivities. That leaves a lone hole at its nearest interface, with the thick layer on each side going on for ever, and with any layer of under 8.5 Å between them as it is. No layer has free carriers. The defect has the lowest form that a search found near its site, from starts that were built by rule or proposed by learned potentials. It's named as it was built, and its bonds show what it became. Only a few of the added and near atoms have a hole. Most near ones were picked for a bond to an added atom or for the largest change of their potential in our DFT code, so they aren't typical. Each charge has the spin that a search for lower electronic states found in our DFT code, and keeps it with the hole. Of the charges that stayed at the defect, those given are up to three that HSE06 has lowest as the Fermi level crosses the gap of amorphous Al₂O₃, with the one at its top, and the neutral one of a bare O vacancy. None under −4 was tried, and those over +4 only for some impurities and added protons. The defect's own images are removed by that model too, with static permittivities, and its cell is lined up with the clean stack at the far atoms. Each binding energy is calculated as a difference from the same line in a gas, and put on an absolute scale by the measured O 1s at 539.9 eV in H₂O (as given in Huang, J. Chem. Theory Comput., 20, 7990, 2024). A shift uses no measured value. The valence edge of amorphous Al₂O₃ is its bulk's, at the layer's middle in the clean stack, in each functional's own bands, and a crystal's includes spin–orbit coupling. Its distance from this cell's last filled level is our DFT code's, with r²SCAN's for PBEsol. A measurement from the Fermi level is higher by that level's height over the edge. Against measurements, this study's HSE06 values (r²SCAN's at metals) were off on average by 0.32 eV (28.4%) in 55 shifts of atoms at interfaces or defects (with the right sign in 50 of the 51 of 0.3 eV or more), 0.33 eV (12.1%) in 16 shifts between layers (with the right sign in 16 of the 16 of 0.3 eV or more) and 0.42 eV (42% of a typical shift of 1 eV) in 38 lines counted from another element's or from a metal's Fermi level. Our marks are 25% with nine right signs in ten for each of the first two groups, and 0.5 eV for the third. By those, the first misses. Without GeO₂'s values, whose miss led us to change Ge's PAW file, the first group was 0.29 eV (26.6%) off, and the first misses. 49 more measured values have no calculated one. A measured peak's assignment to a bonding is itself often inferred, and some were measured on another shell, as Ga's and Ge's 3d. Of the shifts in the first two groups, O's 12 were 0.50 eV (32.1%) off. As a test of the frozen core, HSE06's shifts between gas molecules were set against all-electron ΔSCF in PySCF: O 1s was, on average over 15 shifts, 0.02 eV (1%) off. Each value is one atom's, in one small model, and atoms of one bonding differ by a few tenths of an eV in a glass. The core is frozen but for the hole."], "members": [{"member": "a vacancy of O, with F (built at O128), 0.3 Å into the amorphous Al₂O₃ from interface 1: O208, 2.5 Å from the defect's centre, with bonds to two Al and one Si", "note": "With the defect in charge +1, 13 bonds beyond the defect's own atoms have formed or broken, so the changes include a rearrangement of the stack; the far atoms' levels scatter by up to 0.21 eV about the model of its charge (21% of a shift of 1 eV), so the correction and line-up that all its values share are less sure.", "HSE06": 1.45, "r²SCAN": 1.45, "PBEsol": 1.38}, {"member": "a vacancy of O, with H (built at O128), 0.3 Å into the amorphous Al₂O₃ from interface 1: O208, 2.5 Å from the defect's centre, with bonds to two Al and one Si", "note": "With the defect in charge +1, 5 bonds beyond the defect's own atoms have formed or broken, so the changes include a rearrangement of the stack.", "HSE06": 1.24, "r²SCAN": 1.24, "PBEsol": 1.18}], "agreement": {"margin": 0.1, "all methods": {"on_each_member's_sign": {"agree": 2, "disagree": 0}, "on_each_pair's_order": {"agree": 1, "disagree": 0}}, "r²SCAN against HSE06": {"on_each_member's_sign": {"agree": 2, "disagree": 0}, "on_each_pair's_order": {"agree": 1, "disagree": 0}, "mean_difference": 0.0, "mean_absolute_difference_as_percent_of_the_mean_size": 0.0, "mean_absolute_difference_in_changes_between_members_as_percent_of_their_mean_size": 0.0}, "PBEsol against HSE06": {"on_each_member's_sign": {"agree": 2, "disagree": 0}, "on_each_pair's_order": {"agree": 1, "disagree": 0}, "mean_difference": -0.065, "mean_absolute_difference_as_percent_of_the_mean_size": 4.8, "mean_absolute_difference_in_changes_between_members_as_percent_of_their_mean_size": 4.8}}}, {"quantity": "the change that the defect makes in an atom's Si 2p binding energy, in eV, with the defect in charge +1", "methods_and_checks": ["XPS binding energies by ΔSCF in VASP 6.6.1, with plane waves to 420 eV and PAW potentials, in the screened hybrid HSE06, the meta-GGA r²SCAN and the GGA PBEsol, each self-consistent. A binding energy is the total energy with one core electron taken from one atom, less the ground state's, with the atoms held. The valence electrons relax about the hole. The hole is spherical and has no spin, and the other core electrons are frozen, so there are no multiplets, spin–orbit splittings, satellites or widths. The structures were relaxed beforehand in our DFT code's HSE06. The runs have the one k-point (¼, ¼, ¼). The electron leaves the cell, and the hole's periodic images are removed by this study's own solution of Komsa and Pasquarello's model, with the layers' calculated optical permittivities. That leaves a lone hole at its nearest interface, with the thick layer on each side going on for ever, and with any layer of under 8.5 Å between them as it is. No layer has free carriers. The defect has the lowest form that a search found near its site, from starts that were built by rule or proposed by learned potentials. It's named as it was built, and its bonds show what it became. Only a few of the added and near atoms have a hole. Most near ones were picked for a bond to an added atom or for the largest change of their potential in our DFT code, so they aren't typical. Each charge has the spin that a search for lower electronic states found in our DFT code, and keeps it with the hole. Of the charges that stayed at the defect, those given are up to three that HSE06 has lowest as the Fermi level crosses the gap of amorphous Al₂O₃, with the one at its top, and the neutral one of a bare O vacancy. None under −4 was tried, and those over +4 only for some impurities and added protons. The defect's own images are removed by that model too, with static permittivities, and its cell is lined up with the clean stack at the far atoms. Each binding energy is calculated as a difference from the same line in a gas, and put on an absolute scale by the measured Si 2p at 107.3 eV in SiH₄ (as given in Ozaki, arXiv:1607.05544, 2016). A shift uses no measured value. The valence edge of amorphous Al₂O₃ is its bulk's, at the layer's middle in the clean stack, in each functional's own bands, and a crystal's includes spin–orbit coupling. Its distance from this cell's last filled level is our DFT code's, with r²SCAN's for PBEsol. A measurement from the Fermi level is higher by that level's height over the edge. Against measurements, this study's HSE06 values (r²SCAN's at metals) were off on average by 0.32 eV (28.4%) in 55 shifts of atoms at interfaces or defects (with the right sign in 50 of the 51 of 0.3 eV or more), 0.33 eV (12.1%) in 16 shifts between layers (with the right sign in 16 of the 16 of 0.3 eV or more) and 0.42 eV (42% of a typical shift of 1 eV) in 38 lines counted from another element's or from a metal's Fermi level. Our marks are 25% with nine right signs in ten for each of the first two groups, and 0.5 eV for the third. By those, the first misses. Without GeO₂'s values, whose miss led us to change Ge's PAW file, the first group was 0.29 eV (26.6%) off, and the first misses. 49 more measured values have no calculated one. A measured peak's assignment to a bonding is itself often inferred, and some were measured on another shell, as Ga's and Ge's 3d. Of the shifts in the first two groups, Si's 36 were 0.20 eV (10.8%) off. As a test of the frozen core, HSE06's shifts between gas molecules were set against all-electron ΔSCF in PySCF: Si 2p was, on average over 5 shifts, 0.26 eV (12%) too large. Each value is one atom's, in one small model, and atoms of one bonding differ by a few tenths of an eV in a glass. The core is frozen but for the hole."], "members": [{"member": "a vacancy of O, with F (built at O128), 0.3 Å into the amorphous Al₂O₃ from interface 1: Si132, bonded to the added F, with bonds to three O and one F", "note": "With the defect in charge +1, 13 bonds beyond the defect's own atoms have formed or broken, so the changes include a rearrangement of the stack; the far atoms' levels scatter by up to 0.21 eV about the model of its charge (21% of a shift of 1 eV), so the correction and line-up that all its values share are less sure.", "HSE06": 2.08, "r²SCAN": 2.06, "PBEsol": 1.97}, {"member": "a vacancy of O, with H (built at O128), 0.3 Å into the amorphous Al₂O₃ from interface 1: Si132, bonded to the added H, with bonds to three O and one H", "note": "With the defect in charge +1, 5 bonds beyond the defect's own atoms have formed or broken, so the changes include a rearrangement of the stack.", "HSE06": 0.74, "r²SCAN": 0.72, "PBEsol": 0.71}], "agreement": {"margin": 0.1, "all methods": {"on_each_member's_sign": {"agree": 2, "disagree": 0}, "on_each_pair's_order": {"agree": 1, "disagree": 0}}, "r²SCAN against HSE06": {"on_each_member's_sign": {"agree": 2, "disagree": 0}, "on_each_pair's_order": {"agree": 1, "disagree": 0}, "mean_difference": -0.02, "mean_absolute_difference_as_percent_of_the_mean_size": 1.4, "mean_absolute_difference_in_changes_between_members_as_percent_of_their_mean_size": 0.0}, "PBEsol against HSE06": {"on_each_member's_sign": {"agree": 2, "disagree": 0}, "on_each_pair's_order": {"agree": 1, "disagree": 0}, "mean_difference": -0.07, "mean_absolute_difference_as_percent_of_the_mean_size": 5.0, "mean_absolute_difference_in_changes_between_members_as_percent_of_their_mean_size": 6.0}}}, {"quantity": "the change that the defect makes in an atom's Al 2p binding energy, in eV, with the defect in charge −1", "methods_and_checks": ["XPS binding energies by ΔSCF in VASP 6.6.1, with plane waves to 420 eV and PAW potentials, in the screened hybrid HSE06, the meta-GGA r²SCAN and the GGA PBEsol, each self-consistent. A binding energy is the total energy with one core electron taken from one atom, less the ground state's, with the atoms held. The valence electrons relax about the hole. The hole is spherical and has no spin, and the other core electrons are frozen, so there are no multiplets, spin–orbit splittings, satellites or widths. The structures were relaxed beforehand in our DFT code's HSE06. The runs have the one k-point (¼, ¼, ¼). The electron leaves the cell, and the hole's periodic images are removed by this study's own solution of Komsa and Pasquarello's model, with the layers' calculated optical permittivities. That leaves a lone hole at its nearest interface, with the thick layer on each side going on for ever, and with any layer of under 8.5 Å between them as it is. No layer has free carriers. The defect has the lowest form that a search found near its site, from starts that were built by rule or proposed by learned potentials. It's named as it was built, and its bonds show what it became. Only a few of the added and near atoms have a hole. Most near ones were picked for a bond to an added atom or for the largest change of their potential in our DFT code, so they aren't typical. Each charge has the spin that a search for lower electronic states found in our DFT code, and keeps it with the hole. Of the charges that stayed at the defect, those given are up to three that HSE06 has lowest as the Fermi level crosses the gap of amorphous Al₂O₃, with the one at its top, and the neutral one of a bare O vacancy. None under −4 was tried, and those over +4 only for some impurities and added protons. The defect's own images are removed by that model too, with static permittivities, and its cell is lined up with the clean stack at the far atoms. Each binding energy is calculated as a difference from the same line in a gas, and put on an absolute scale by the measured Al 2p at 79.33 eV in Al(C₅H₇O₂)₃ (as given in Schaaf, Lawrence Berkeley Laboratory preprint LBL-4176, 1975, on an old scale that is probably about 0.2 eV low). A shift uses no measured value. The valence edge of amorphous Al₂O₃ is its bulk's, at the layer's middle in the clean stack, in each functional's own bands, and a crystal's includes spin–orbit coupling. Its distance from this cell's last filled level is our DFT code's, with r²SCAN's for PBEsol. A measurement from the Fermi level is higher by that level's height over the edge. Against measurements, this study's HSE06 values (r²SCAN's at metals) were off on average by 0.32 eV (28.4%) in 55 shifts of atoms at interfaces or defects (with the right sign in 50 of the 51 of 0.3 eV or more), 0.33 eV (12.1%) in 16 shifts between layers (with the right sign in 16 of the 16 of 0.3 eV or more) and 0.42 eV (42% of a typical shift of 1 eV) in 38 lines counted from another element's or from a metal's Fermi level. Our marks are 25% with nine right signs in ten for each of the first two groups, and 0.5 eV for the third. By those, the first misses. Without GeO₂'s values, whose miss led us to change Ge's PAW file, the first group was 0.29 eV (26.6%) off, and the first misses. 49 more measured values have no calculated one. A measured peak's assignment to a bonding is itself often inferred, and some were measured on another shell, as Ga's and Ge's 3d. As a test of the frozen core, HSE06's shifts between gas molecules were set against all-electron ΔSCF in PySCF: Al 2p was, on average over 2 shifts, 0.15 eV (12%) off. Each value is one atom's, in one small model, and atoms of one bonding differ by a few tenths of an eV in a glass. The core is frozen but for the hole."], "members": [{"member": "a vacancy of O, with F (built at O128), 1.1 Å into the amorphous Al₂O₃ from interface 1: Al38, bonded to the added F, with bonds to three O, one F and one Si", "note": "With the defect in charge −1, F236 lies 1.6 Å from the site of O128, on which it was put.", "HSE06": -0.63, "r²SCAN": -0.65, "PBEsol": -0.61}, {"member": "a vacancy of O, with H (built at O128), 1.2 Å into the amorphous Al₂O₃ from interface 1: Al38, bonded to the added H, with bonds to three O, one H and one Si", "note": "With the defect in charge −1, H236 lies 1.7 Å from the site of O128, on which it was put.", "HSE06": -1.02, "r²SCAN": -1.06, "PBEsol": -1.0}], "agreement": {"margin": 0.1, "all methods": {"on_each_member's_sign": {"agree": 2, "disagree": 0}, "on_each_pair's_order": {"agree": 1, "disagree": 0}}, "r²SCAN against HSE06": {"on_each_member's_sign": {"agree": 2, "disagree": 0}, "on_each_pair's_order": {"agree": 1, "disagree": 0}, "mean_difference": -0.03, "mean_absolute_difference_as_percent_of_the_mean_size": 3.6, "mean_absolute_difference_in_changes_between_members_as_percent_of_their_mean_size": 5.1}, "PBEsol against HSE06": {"on_each_member's_sign": {"agree": 2, "disagree": 0}, "on_each_pair's_order": {"agree": 1, "disagree": 0}, "mean_difference": 0.02, "mean_absolute_difference_as_percent_of_the_mean_size": 2.4, "mean_absolute_difference_in_changes_between_members_as_percent_of_their_mean_size": 0.0}}}, {"quantity": "the change that the defect makes in an atom's O 1s binding energy, in eV, with the defect in charge −1", "methods_and_checks": ["XPS binding energies by ΔSCF in VASP 6.6.1, with plane waves to 420 eV and PAW potentials, in the screened hybrid HSE06, the meta-GGA r²SCAN and the GGA PBEsol, each self-consistent. A binding energy is the total energy with one core electron taken from one atom, less the ground state's, with the atoms held. The valence electrons relax about the hole. The hole is spherical and has no spin, and the other core electrons are frozen, so there are no multiplets, spin–orbit splittings, satellites or widths. The structures were relaxed beforehand in our DFT code's HSE06. The runs have the one k-point (¼, ¼, ¼). The electron leaves the cell, and the hole's periodic images are removed by this study's own solution of Komsa and Pasquarello's model, with the layers' calculated optical permittivities. That leaves a lone hole at its nearest interface, with the thick layer on each side going on for ever, and with any layer of under 8.5 Å between them as it is. No layer has free carriers. The defect has the lowest form that a search found near its site, from starts that were built by rule or proposed by learned potentials. It's named as it was built, and its bonds show what it became. Only a few of the added and near atoms have a hole. Most near ones were picked for a bond to an added atom or for the largest change of their potential in our DFT code, so they aren't typical. Each charge has the spin that a search for lower electronic states found in our DFT code, and keeps it with the hole. Of the charges that stayed at the defect, those given are up to three that HSE06 has lowest as the Fermi level crosses the gap of amorphous Al₂O₃, with the one at its top, and the neutral one of a bare O vacancy. None under −4 was tried, and those over +4 only for some impurities and added protons. The defect's own images are removed by that model too, with static permittivities, and its cell is lined up with the clean stack at the far atoms. Each binding energy is calculated as a difference from the same line in a gas, and put on an absolute scale by the measured O 1s at 539.9 eV in H₂O (as given in Huang, J. Chem. Theory Comput., 20, 7990, 2024). A shift uses no measured value. The valence edge of amorphous Al₂O₃ is its bulk's, at the layer's middle in the clean stack, in each functional's own bands, and a crystal's includes spin–orbit coupling. Its distance from this cell's last filled level is our DFT code's, with r²SCAN's for PBEsol. A measurement from the Fermi level is higher by that level's height over the edge. Against measurements, this study's HSE06 values (r²SCAN's at metals) were off on average by 0.32 eV (28.4%) in 55 shifts of atoms at interfaces or defects (with the right sign in 50 of the 51 of 0.3 eV or more), 0.33 eV (12.1%) in 16 shifts between layers (with the right sign in 16 of the 16 of 0.3 eV or more) and 0.42 eV (42% of a typical shift of 1 eV) in 38 lines counted from another element's or from a metal's Fermi level. Our marks are 25% with nine right signs in ten for each of the first two groups, and 0.5 eV for the third. By those, the first misses. Without GeO₂'s values, whose miss led us to change Ge's PAW file, the first group was 0.29 eV (26.6%) off, and the first misses. 49 more measured values have no calculated one. A measured peak's assignment to a bonding is itself often inferred, and some were measured on another shell, as Ga's and Ge's 3d. Of the shifts in the first two groups, O's 12 were 0.50 eV (32.1%) off. As a test of the frozen core, HSE06's shifts between gas molecules were set against all-electron ΔSCF in PySCF: O 1s was, on average over 15 shifts, 0.02 eV (1%) off. Each value is one atom's, in one small model, and atoms of one bonding differ by a few tenths of an eV in a glass. The core is frozen but for the hole."], "members": [{"member": "a vacancy of O, with F (built at O128), 1.1 Å into the amorphous Al₂O₃ from interface 1: O208, 4.2 Å from the defect's centre, with bonds to two Al and one Si", "note": "With the defect in charge −1, F236 lies 1.6 Å from the site of O128, on which it was put.", "HSE06": -1.0, "r²SCAN": -0.98, "PBEsol": -0.92}, {"member": "a vacancy of O, with H (built at O128), 1.2 Å into the amorphous Al₂O₃ from interface 1: O208, 4.2 Å from the defect's centre, with bonds to two Al and one Si", "note": "With the defect in charge −1, H236 lies 1.7 Å from the site of O128, on which it was put.", "HSE06": -0.96, "r²SCAN": -0.94, "PBEsol": -0.9}], "agreement": {"margin": 0.1, "all methods": {"on_each_member's_sign": {"agree": 2, "disagree": 0}, "on_each_pair's_order": {"agree": 0, "disagree": 0, "too_close_to_tell": 1}}, "r²SCAN against HSE06": {"on_each_member's_sign": {"agree": 2, "disagree": 0}, "on_each_pair's_order": {"agree": 0, "disagree": 0, "too_close_to_tell": 1}, "mean_difference": 0.02, "mean_absolute_difference_as_percent_of_the_mean_size": 2.0, "mean_absolute_difference_in_changes_between_members_as_percent_of_their_mean_size": null}, "PBEsol against HSE06": {"on_each_member's_sign": {"agree": 2, "disagree": 0}, "on_each_pair's_order": {"agree": 0, "disagree": 0, "too_close_to_tell": 1}, "mean_difference": 0.07, "mean_absolute_difference_as_percent_of_the_mean_size": 7.1, "mean_absolute_difference_in_changes_between_members_as_percent_of_their_mean_size": null}}}, {"quantity": "the change that the defect makes in an atom's Si 2p binding energy, in eV, with the defect in charge −1", "methods_and_checks": ["XPS binding energies by ΔSCF in VASP 6.6.1, with plane waves to 420 eV and PAW potentials, in the screened hybrid HSE06, the meta-GGA r²SCAN and the GGA PBEsol, each self-consistent. A binding energy is the total energy with one core electron taken from one atom, less the ground state's, with the atoms held. The valence electrons relax about the hole. The hole is spherical and has no spin, and the other core electrons are frozen, so there are no multiplets, spin–orbit splittings, satellites or widths. The structures were relaxed beforehand in our DFT code's HSE06. The runs have the one k-point (¼, ¼, ¼). The electron leaves the cell, and the hole's periodic images are removed by this study's own solution of Komsa and Pasquarello's model, with the layers' calculated optical permittivities. That leaves a lone hole at its nearest interface, with the thick layer on each side going on for ever, and with any layer of under 8.5 Å between them as it is. No layer has free carriers. The defect has the lowest form that a search found near its site, from starts that were built by rule or proposed by learned potentials. It's named as it was built, and its bonds show what it became. Only a few of the added and near atoms have a hole. Most near ones were picked for a bond to an added atom or for the largest change of their potential in our DFT code, so they aren't typical. Each charge has the spin that a search for lower electronic states found in our DFT code, and keeps it with the hole. Of the charges that stayed at the defect, those given are up to three that HSE06 has lowest as the Fermi level crosses the gap of amorphous Al₂O₃, with the one at its top, and the neutral one of a bare O vacancy. None under −4 was tried, and those over +4 only for some impurities and added protons. The defect's own images are removed by that model too, with static permittivities, and its cell is lined up with the clean stack at the far atoms. Each binding energy is calculated as a difference from the same line in a gas, and put on an absolute scale by the measured Si 2p at 107.3 eV in SiH₄ (as given in Ozaki, arXiv:1607.05544, 2016). A shift uses no measured value. The valence edge of amorphous Al₂O₃ is its bulk's, at the layer's middle in the clean stack, in each functional's own bands, and a crystal's includes spin–orbit coupling. Its distance from this cell's last filled level is our DFT code's, with r²SCAN's for PBEsol. A measurement from the Fermi level is higher by that level's height over the edge. Against measurements, this study's HSE06 values (r²SCAN's at metals) were off on average by 0.32 eV (28.4%) in 55 shifts of atoms at interfaces or defects (with the right sign in 50 of the 51 of 0.3 eV or more), 0.33 eV (12.1%) in 16 shifts between layers (with the right sign in 16 of the 16 of 0.3 eV or more) and 0.42 eV (42% of a typical shift of 1 eV) in 38 lines counted from another element's or from a metal's Fermi level. Our marks are 25% with nine right signs in ten for each of the first two groups, and 0.5 eV for the third. By those, the first misses. Without GeO₂'s values, whose miss led us to change Ge's PAW file, the first group was 0.29 eV (26.6%) off, and the first misses. 49 more measured values have no calculated one. A measured peak's assignment to a bonding is itself often inferred, and some were measured on another shell, as Ga's and Ge's 3d. Of the shifts in the first two groups, Si's 36 were 0.20 eV (10.8%) off. As a test of the frozen core, HSE06's shifts between gas molecules were set against all-electron ΔSCF in PySCF: Si 2p was, on average over 5 shifts, 0.26 eV (12%) too large. Each value is one atom's, in one small model, and atoms of one bonding differ by a few tenths of an eV in a glass. The core is frozen but for the hole."], "members": [{"member": "a vacancy of O, with F (built at O128), 1.1 Å into the amorphous Al₂O₃ from interface 1: Si132, 3.1 Å from the defect's centre, with bonds to three O and one Al", "note": "With the defect in charge −1, F236 lies 1.6 Å from the site of O128, on which it was put.", "HSE06": -1.85, "r²SCAN": -1.89, "PBEsol": -1.69}, {"member": "a vacancy of O, with H (built at O128), 1.2 Å into the amorphous Al₂O₃ from interface 1: Si132, 3.1 Å from the defect's centre, with bonds to three O and one Al", "note": "With the defect in charge −1, H236 lies 1.7 Å from the site of O128, on which it was put.", "HSE06": -1.77, "r²SCAN": -1.81, "PBEsol": -1.63}], "agreement": {"margin": 0.1, "all methods": {"on_each_member's_sign": {"agree": 2, "disagree": 0}, "on_each_pair's_order": {"agree": 0, "disagree": 0, "too_close_to_tell": 1}}, "r²SCAN against HSE06": {"on_each_member's_sign": {"agree": 2, "disagree": 0}, "on_each_pair's_order": {"agree": 0, "disagree": 0, "too_close_to_tell": 1}, "mean_difference": -0.04, "mean_absolute_difference_as_percent_of_the_mean_size": 2.2, "mean_absolute_difference_in_changes_between_members_as_percent_of_their_mean_size": null}, "PBEsol against HSE06": {"on_each_member's_sign": {"agree": 2, "disagree": 0}, "on_each_pair's_order": {"agree": 0, "disagree": 0, "too_close_to_tell": 1}, "mean_difference": 0.15, "mean_absolute_difference_as_percent_of_the_mean_size": 8.3, "mean_absolute_difference_in_changes_between_members_as_percent_of_their_mean_size": null}}}]}